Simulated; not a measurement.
{"material": "Al0.75Sc0.25N with Ca on 2.08% of the cation sites and O on 2.08% of the anion sites, stress-free", "series": ["Wurtzites with 1 Ca on cation sites and 1 O on anion sites, in a cell of 48 formula units, stress-free: the host changes", "Al0.75Sc0.25N with 1 X on cation sites and 1 O on anion sites, in a cell of 48 formula units, stress-free: the element X changes", "Al0.75Sc0.25N with n Ca on cation sites and n O on anion sites, in a cell of 48 formula units, stress-free: the number n changes"], "method": "Plane-wave PAW DFT in our DFT code, with static nuclei, in a neutral periodic cell of 48 formula units, Al35Sc12CaN47O. Structures were searched with the learned potential PET-MAD, which also proposed the steps, and relaxed on r²SCAN+rVV10's forces at the k-point (¼, ¼, ¼). Values in r²SCAN, PBEsol and LDA are each relaxed again in that functional, on its own lattice, and HSE06's are single points on the r²SCAN+rVV10 structures. Energies, gaps and charges are taken on four k-points that include Γ, after a search for lower electronic states, which also tries spin in the main method, and in the others if the gap is narrow. A gap is between the last filled and the first empty level there, a defect's included. The smooth cutoff is centred at 570 eV, or 510 eV in HSE06. The cell's size and c/a are free, and it keeps its hexagonal or cubic shape. The cations are in one fixed quasi-random arrangement. Coordinations are Hoppe's effective ones, with their weighted bond lengths. PET-MAD tried each compensating vacancy or guest anion on each site in turn, separately in each stress-free phase. The layered structure is the wurtzite's own cell, relaxed with each column's mean buckling held at zero, so it needn't be a minimum. Rock salt and zinc blende have a quasi-random arrangement of their own. Two cells' levels are lined up by the mean electrostatic potential at their N atoms. There is no vibrational, surface or interface energy.", "known_errors": ["The checks against measurements give mean differences, for r²SCAN+rVV10 unless another method is named. Our marks were set beforehand. A value's is in brackets, and changes between compositions or stresses have to be within 50% of their size, with 80% going the right way.", "The lattice constant a, against AlScN and GaScN films: 0.8% off on 13 values (mark 1%); the changes are 31% off; 9 of 9 go the right way. This met our marks.", "The ratio c/a, against AlScN, AlBN, GaScN and ZnMgO films: 0.9% off on 20 values (mark 1.5%); the changes are 33% off; 12 of 12 go the right way. This met our marks.", "The HSE06 gap, against AlScN, AlBN, AlYN and ZnMgO films: 12% off on 13 values (mark 10%); the changes are 39% off; 7 of 8 go the right way. This missed our marks.", "The dopant's share past which rock salt is lower than wurtzite, against where it first appears in films: 33% off on 4 values (mark 25%). This missed our marks. It's 49% against 35 to 40% in AlScN, 37% against 58% in ZnMgO, and 19% against 30% in AlCrN.", "Other dopants weren't checked, nor the effects of vacancies or strain.", "VASP's r²SCAN+rVV10 differs by 1% on 7 energies (of 339 meV per formula unit on average).", "In undoped crystals, on 33 energies (of 350 meV per formula unit on average), the differences from the RPA are 3% for r²SCAN+rVV10, 5% for r²SCAN, 9% for PBEsol, 6% for LDA and 4% for HSE06.", "A doped cell's stress-free phases are searched twice, the second time harder. So a lower form may remain.", "Another quasi-random arrangement of the dopants changed 36 energies between phases by 5% on average, and 27 meV per formula unit at most."], "energy_over_the_wurtzite_phase_meV_per_formula_unit": {"layered hexagonal (held flat)": {"r²SCAN+rVV10": 120.8, "r²SCAN": 131.3, "PBEsol": 82.8, "LDA": 74.3, "HSE06": 119.4, "methods_agree_on_the_sign": "yes"}, "rock salt": {"r²SCAN+rVV10": 164.6, "r²SCAN": 209.1, "PBEsol": 83.5, "LDA": 62.1, "HSE06": 170.4, "methods_agree_on_the_sign": "yes"}, "zinc blende": {"r²SCAN+rVV10": 109.1, "r²SCAN": 108.1, "PBEsol": 102.0, "LDA": 105.2, "HSE06": 113.1, "methods_agree_on_the_sign": "yes"}}, "lowest_of_these": {"r²SCAN+rVV10": "wurtzite", "r²SCAN": "wurtzite", "PBEsol": "wurtzite", "LDA": "wurtzite", "HSE06": "wurtzite"}, "changes": {"from": "AlN with Sc on 25% of the cation sites, stress-free", "the layered hexagonal (held flat) phase's energy over the wurtzite phase's, in meV per formula unit": {"r²SCAN+rVV10": 9.2, "r²SCAN": 9.0, "PBEsol": 8.0, "LDA": 7.9, "HSE06": 9.7, "methods_agree_on_the_sign": "yes"}, "the rock salt phase's energy over the wurtzite phase's, in meV per formula unit": {"r²SCAN+rVV10": 6.9, "r²SCAN": 6.7, "PBEsol": 9.0, "LDA": 8.7, "HSE06": 10.1, "methods_agree_on_the_sign": "yes"}, "the zinc blende phase's energy over the wurtzite phase's, in meV per formula unit": {"r²SCAN+rVV10": 9.3, "r²SCAN": 9.2, "PBEsol": 8.6, "LDA": 8.7, "HSE06": 9.4, "methods_agree_on_the_sign": "yes"}, "the wurtzite phase's gap, in eV": {"r²SCAN+rVV10": -0.31, "r²SCAN": -0.33, "PBEsol": -0.26, "LDA": -0.26, "HSE06": -0.25, "methods_agree_on_the_sign": "yes"}, "the wurtzite phase's last filled and first empty levels, in eV": {"HSE06": [0.14, -0.1]}}, "phases": {"wurtzite": {"search": "PET-MAD relaxed 91 starts, of which 91 kept this phase, and r²SCAN+rVV10 refined 6.", "r²SCAN+rVV10": {"a_A": 3.231, "c_A": 5.012, "c_over_a": 1.551, "mean_u": 0.3915, "least_and_most_buckling_of_a_column_A": [0.33, 0.64], "volume_per_cation_site_A3": 22.65, "by_element": {"Al": {"coordination": 4.0, "bond_A": 1.902, "bader_charge_e": 2.5}, "Sc": {"coordination": 4.0, "bond_A": 2.073, "bader_charge_e": 1.89}, "Ca": {"coordination": 4.0, "bond_A": 2.224, "bader_charge_e": 1.44}, "N": {"coordination": 3.8, "bond_A": 1.932, "bader_charge_e": -2.34}, "O": {"coordination": 3.2, "bond_A": 1.962, "bader_charge_e": -1.54}}}, "r²SCAN": {"a_A": 3.234, "c_A": 5.025}, "PBEsol": {"a_A": 3.237, "c_A": 5.003}, "LDA": {"a_A": 3.213, "c_A": 4.953}, "gap_eV": {"r²SCAN+rVV10": 3.62, "r²SCAN": 3.64, "PBEsol": 3.17, "LDA": 3.14, "HSE06": 4.56}, "lowest_sites_found": [{"what": "O", "bonded_sites": ["Al", "Ca", "Sc", "Sc"], "nearest_dopant_A": 2.0}]}, "layered hexagonal (held flat)": {"r²SCAN+rVV10": {"a_A": 3.406, "c_A": 4.268, "c_over_a": 1.253, "mean_u": 0.5, "least_and_most_buckling_of_a_column_A": [0.0, 0.0], "volume_per_cation_site_A3": 21.44, "by_element": {"Al": {"coordination": 4.6, "bond_A": 1.97, "bader_charge_e": 2.51}, "Sc": {"coordination": 4.8, "bond_A": 2.101, "bader_charge_e": 1.88}, "Ca": {"coordination": 4.9, "bond_A": 2.209, "bader_charge_e": 1.4}, "N": {"coordination": 4.6, "bond_A": 1.999, "bader_charge_e": -2.35}, "O": {"coordination": 3.7, "bond_A": 2.017, "bader_charge_e": -1.6}}}, "r²SCAN": {"a_A": 3.41, "c_A": 4.274}, "PBEsol": {"a_A": 3.413, "c_A": 4.258}, "LDA": {"a_A": 3.387, "c_A": 4.217}, "gap_eV": {"r²SCAN+rVV10": 2.17, "r²SCAN": 2.19, "PBEsol": 1.78, "LDA": 1.73, "HSE06": 3.04}, "last_filled_and_first_empty_levels'_shifts_from_the_wurtzite_phase_eV": {"HSE06": [1.16, -0.37]}}, "rock salt": {"search": "PET-MAD relaxed 91 starts, of which 91 kept this phase, and r²SCAN+rVV10 refined 14.", "r²SCAN+rVV10": {"a_A": 4.188, "volume_per_cation_site_A3": 18.37, "by_element": {"Al": {"coordination": 5.8, "bond_A": 2.057, "bader_charge_e": 2.53}, "Sc": {"coordination": 5.9, "bond_A": 2.156, "bader_charge_e": 1.9}, "Ca": {"coordination": 5.9, "bond_A": 2.222, "bader_charge_e": 1.38}, "N": {"coordination": 5.8, "bond_A": 2.08, "bader_charge_e": -2.36}, "O": {"coordination": 5.1, "bond_A": 2.119, "bader_charge_e": -1.55}}}, "r²SCAN": {"a_A": 4.194}, "PBEsol": {"a_A": 4.189}, "LDA": {"a_A": 4.154}, "gap_eV": {"r²SCAN+rVV10": 2.14, "r²SCAN": 2.16, "PBEsol": 1.65, "LDA": 1.58, "HSE06": 2.96}, "last_filled_and_first_empty_levels'_shifts_from_the_wurtzite_phase_eV": {"HSE06": [0.92, -0.68]}, "lowest_sites_found": [{"what": "O", "bonded_sites": ["Al", "Al", "Ca", "Sc", "Sc", "Sc"], "nearest_dopant_A": 2.1}]}, "zinc blende": {"search": "PET-MAD relaxed 91 starts, of which 91 kept this phase, and r²SCAN+rVV10 refined 10.", "r²SCAN+rVV10": {"a_A": 4.505, "volume_per_cation_site_A3": 22.86, "by_element": {"Al": {"coordination": 4.0, "bond_A": 1.907, "bader_charge_e": 2.48}, "Sc": {"coordination": 4.0, "bond_A": 2.065, "bader_charge_e": 1.86}, "Ca": {"coordination": 4.0, "bond_A": 2.214, "bader_charge_e": 1.42}, "N": {"coordination": 3.8, "bond_A": 1.937, "bader_charge_e": -2.32}, "O": {"coordination": 3.2, "bond_A": 1.922, "bader_charge_e": -1.65}}}, "r²SCAN": {"a_A": 4.511}, "PBEsol": {"a_A": 4.509}, "LDA": {"a_A": 4.472}, "gap_eV": {"r²SCAN+rVV10": 2.93, "r²SCAN": 2.96, "PBEsol": 2.48, "LDA": 2.48, "HSE06": 3.72}, "last_filled_and_first_empty_levels'_shifts_from_the_wurtzite_phase_eV": {"HSE06": [0.13, -0.72]}, "lowest_sites_found": [{"what": "O", "bonded_sites": ["Al", "Al", "Ca", "Sc"], "nearest_dopant_A": 2.0}]}}, "r²SCAN+rVV10_structure_of_the_wurtzite_phase": {"cell_A": [[9.692, 0.0, 0.0], [0.0, 11.191, 0.0], [0.0, 0.0, 10.025]], "fractional_positions": {"Al": "0.9977 0.0062 0.0007; 0.1623 0.2508 0.0025; 0.9990 0.1633 0.2510; 0.1612 0.4055 0.2490; 0.9931 0.0006 0.5013; 0.1540 0.2525 0.5014; 0.9949 0.1686 0.7518; 0.1589 0.4136 0.7537; 0.9983 0.4928 0.9954; 0.1598 0.9278 0.2567; 0.9949 0.4964 0.5120; 0.1563 0.7527 0.5176; 0.9890 0.6621 0.7466; 0.1595 0.9239 0.7491; 0.3324 0.1736 0.2631; 0.5040 0.4113 0.2576; 0.5100 0.2491 0.4995; 0.3317 0.4941 0.0077; 0.5032 0.7484 0.9974; 0.5075 0.9222 0.2588; 0.5101 0.7512 0.5048; 0.5050 0.9129 0.7456; 0.8357 0.2477 0.9998; 0.6687 0.1628 0.2584; 0.6744 0.9983 0.5047; 0.8348 0.2491 0.5045; 0.6757 0.1639 0.7472; 0.8352 0.4141 0.7542; 0.6659 0.5018 0.9976; 0.8330 0.7514 0.9964; 0.8324 0.9224 0.2538; 0.6775 0.5020 0.5056; 0.8336 0.7505 0.5099; 0.6751 0.6698 0.7540; 0.8396 0.9169 0.7491", "Sc": "0.1567 0.7545 0.9747; 0.3326 0.0013 0.0065; 0.5043 0.2541 0.0015; 0.3329 0.9946 0.4841; 0.3292 0.1655 0.7352; 0.5047 0.4180 0.7389; 0.3337 0.6744 0.2391; 0.3264 0.4969 0.4834; 0.3363 0.6656 0.7449; 0.6733 0.9948 0.9941; 0.8338 0.4089 0.2443; 0.6672 0.6721 0.2428", "Ca": "0.0049 0.6694 0.2522", "N": "0.9993 0.0022 0.1927; 0.1662 0.2425 0.1949; 0.9964 0.1634 0.4416; 0.1444 0.4099 0.4373; 0.9980 0.0056 0.6902; 0.1470 0.2554 0.6891; 0.9990 0.1696 0.9431; 0.1676 0.4142 0.9439; 0.0110 0.4824 0.1787; 0.9982 0.6628 0.4786; 0.1447 0.9079 0.4422; 0.9977 0.4961 0.7026; 0.1513 0.7570 0.7131; 0.9829 0.6547 0.9411; 0.1553 0.9327 0.9357; 0.3336 0.0052 0.2274; 0.5020 0.2463 0.2125; 0.3306 0.1835 0.4558; 0.5186 0.4137 0.4502; 0.3332 0.9831 0.6929; 0.5164 0.2409 0.6884; 0.3241 0.1743 0.9436; 0.4986 0.4294 0.9452; 0.3324 0.4851 0.2066; 0.4978 0.7691 0.1852; 0.3302 0.6857 0.4559; 0.5201 0.9108 0.4458; 0.3167 0.4914 0.6879; 0.5175 0.7513 0.6923; 0.3400 0.6585 0.9613; 0.4982 0.9049 0.9331; 0.6662 0.0037 0.2032; 0.8323 0.2315 0.1892; 0.6726 0.1630 0.4483; 0.8346 0.4141 0.4543; 0.6723 0.9982 0.6974; 0.8344 0.2502 0.6939; 0.6794 0.1697 0.9344; 0.8296 0.4125 0.9468; 0.6540 0.4944 0.1854; 0.8261 0.7717 0.1802; 0.6717 0.6655 0.4516; 0.8344 0.9148 0.4460; 0.6850 0.5093 0.6952; 0.8326 0.7544 0.6987; 0.6680 0.6674 0.9466; 0.8516 0.9114 0.9357", "O": "0.1772 0.7819 0.1800"}}, "run_times": ["one phase's search with PET-MAD, and its r²SCAN+rVV10 relaxations in our DFT code, 6 runs (96 atoms): 257 to 1,196 s each on 8 vCPUs (AMD EPYC 9755, Intel Xeon, Intel Xeon 6975P-C).", "one route's r²SCAN+rVV10 relaxations and elastic bands in our DFT code, with starts and steps from PET-MAD (96 atoms): 594 s on 8 vCPUs (AMD EPYC 9755).", "r²SCAN+rVV10 single points in our DFT code, with a search for lower electronic states and Bader charges (96 atoms): 804 s on 8 vCPUs (AMD EPYC 9755).", "the phases, bands and saddle relaxed again in r²SCAN, in our DFT code, with steps from PET-MAD (96 atoms): 592 s on 8 vCPUs (AMD EPYC 9755).", "r²SCAN single points in our DFT code, with a search for lower electronic states (96 atoms): 376 s on 8 vCPUs (AMD EPYC 9755).", "the phases, bands and saddle relaxed again in PBEsol, in our DFT code, with steps from PET-MAD (96 atoms): 413 s on 8 vCPUs (AMD EPYC 9755).", "PBEsol single points in our DFT code, with a search for lower electronic states (96 atoms): 102 s on 8 vCPUs (AMD EPYC 9755).", "the phases, bands and saddle relaxed again in LDA, in our DFT code, with steps from PET-MAD (96 atoms): 339 s on 8 vCPUs (AMD EPYC 9755).", "LDA single points in our DFT code, with a search for lower electronic states (96 atoms): 68 s on 8 vCPUs (AMD EPYC 9755).", "HSE06 single points in our DFT code, with a search for lower electronic states (96 atoms): 37 s on one H100."]}